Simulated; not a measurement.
{"formula": "Nb3Ir", "space_group": "Pm-3n", "property": "sound speeds, the Debye temperature, and rough estimates of the thermal conductivity", "method": {"name": "Christoffel's equation for sound, starting from the crystal as relaxed in r²SCAN+rVV10", "program": "dft", "run_in": "r²SCAN+rVV10", "by_quantity": ["Debye temperature, longitudinal speed of sound, transverse speed of sound: r²SCAN+rVV10, from the elastic constants"], "in_general": "The elastic constants, from strained cells in the ground state's own method, give the speeds and the Debye temperature. Cahill's model gives the conductivity of a glass, and Slack's formula a rough one for the crystal, with no scattering calculated and the anharmonicity guessed from Poisson's ratio. In our test on 51 measured crystals, with r²SCAN's elastic constants, Slack's was typically off by a factor of 2.6, either way. The ground state's own program gives the stresses. Our own scripts fit the elastic constants to them, and apply the published formulas."}, "values": {"longitudinal_sound_speed_of_a_polycrystal_in_km/s": 5.81, "shear_sound_speed_of_a_polycrystal_in_km/s": 3.13, "Debye_mean_of_the_sound_speeds_in_km/s": 3.47, "highest_sound_speed_in_any_direction_in_km/s": 6.31, "lowest_sound_speed_in_any_direction_in_km/s": 2.75, "acoustic_impedance_of_a_polycrystal_in_MRayl": 67.1, "Debye_temperature_from_the_elastic_constants_in_K": 402, "least_lattice_thermal_conductivity_at_300_K_by_Cahill's_model_in_W/(m_K)": 0.9, "lattice_thermal_conductivity_at_300_K_by_Slack's_formula_in_W/(m_K)": null}, "structure": {"cell": {"a": 5.136}, "sites": [["Nb", "6c", 0.25, 0, 0.5], ["Ir", "2a", 0, 0, 0]], "relaxed_in": "r²SCAN+rVV10", "starting_structure": "a measured one from the Crystallography Open Database"}, "notes_on_the_results": {"notes": ["Sound, from the elastic constants by the DFT code's r²SCAN+rVV10: in a polycrystal 5.81 km/s lengthwise and 3.13 in shear, from a bulk modulus of 239 GPa, a shear modulus of 113 GPa and a density of 11.55 g/cm³. Its acoustic impedance is 67.1 MRayl.", "The three waves' speeds in km/s are 6.31, 2.75 and 2.75 along a. Over all directions they range from 2.75 to 6.31.", "Debye temperature: 402 K, from a mean speed of 3.47 km/s, which is over the single crystal's directions and weights the slowest waves most.", "Cahill's model gives 0.90 W/(m K) at 300 K for the conductivity that its lattice would have as a glass, which is roughly the least that it could have.", "In r²SCAN+rVV10 it is a metal, whose electrons carry and scatter heat, so Slack's estimate is left out."]}, "run_times": {"this_calculation": ["r²SCAN+rVV10 relaxation in a fixed cell for the elastic constants, 2 runs (8 atoms, 13×13×13 k-mesh, 4 steps): 46 to 55 s each on 16 vCPUs (AMD EPYC)."]}}